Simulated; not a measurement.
{"formula": "Sr2SnSe5", "space_group": "P2_12_12", "property": "the band gap in LAK, TASK, mTASK or HLE17, semilocal stand-ins for a hybrid", "method": {"name": "a meta-GGA made for gaps, starting from the crystal as relaxed in r²SCAN+rVV10", "program": "VASP 6.6.1", "settings": {"functional": "HLE17"}, "run_in": "HLE17", "in_general": "Each meta-GGA is self-consistent on the ground state's structure and magnetic order, without spin–orbit coupling. Against measured gaps, our mean signed errors for s–p semiconductors and for insulators over 4.5 eV were: TASK +0.1 and −0.5 eV, mTASK +0.4 and +0.5, LAK −0.2 and −2.4, HLE17 −0.3 and −1.7, and r²SCAN −0.6 and −2.5. All were low for oxides with empty d shells, and TASK averaged −0.7 in oxides and fluorides. VASP gives the levels, and our own scripts find the band edges. Any check in GPAW calls Libxc through a wrapper of our own for LAK and HLE17, and makes some of its PAW files afresh.", "caveats": ["HLE17's authors scaled its exchange and correlation empirically, partly to match semiconductors' measured band gaps, and this crystal may have been among those used."]}, "structure": {"cell": {"a": 12.113, "b": 16.569, "c": 8.609}, "sites": [["Sr", "4c", 0.1154, 0.1786, 0.2555], ["Sr", "4c", 0.1185, 0.1793, 0.758], ["Sr", "4c", 0.2461, 0.4305, 0.2426], ["Sr", "4c", 0.2484, 0.4292, 0.74], ["Sn", "4c", 0.0529, 0.6051, 0.5068], ["Sn", "4c", 0.09, 0.672, 0.9859], ["Se", "2a", 0, 0, 0.3462], ["Se", "2a", 0, 0, 0.8393], ["Se", "2b", 0, 0.5, 0.2789], ["Se", "2b", 0, 0.5, 0.727], ["Se", "4c", 0.0574, 0.8904, 0.5117], ["Se", "4c", 0.061, 0.8917, 0.0104], ["Se", "4c", 0.1208, 0.3255, 0.9954], ["Se", "4c", 0.1314, 0.3186, 0.4949], ["Se", "4c", 0.1267, 0.736, 0.7183], ["Se", "4c", 0.1317, 0.7488, 0.2328], ["Se", "4c", 0.2418, 0.0726, 0.5133], ["Se", "4c", 0.2462, 0.5697, 0.9875]], "relaxed_in": "r²SCAN+rVV10", "starting_structure": "a measured one from the Crystallography Open Database"}, "values": {"band_gap_in_HLE17_in_eV": 1.24, "excess_of_the_least_direct_gap_over_the_band_gap_in_HLE17_in_eV": 0.07}, "notes_on_the_results": {"notes": ["Band gap in HLE17, by VASP, on the structure that r²SCAN+rVV10 gave: 1.24 eV, indirect, from the zone-boundary point k = (0, 0, 0.5) to Γ. The least direct gap is 1.31 eV, at Γ. Here k is in the reciprocal axes of the conventional cell.", "Band gap in r²SCAN+rVV10 itself, by our DFT code in the ground state: 1.29 eV, indirect, from the zone-boundary point k = (0, 0, 0.5) to Γ."]}, "run_times": {"this_calculation": ["VASP, HLE17 ground state and band-edge search (64 atoms, 8 k-points): 59 min on 60 vCPUs (Intel Xeon)."]}}